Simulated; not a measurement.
{"formula": "Sr2ZnNpS5", "space_group": "Cmc2_1", "property": "orbital make-up of the electronic states", "method": {"name": "r²SCAN, with Löwdin's projections of the states", "program": "our DFT code", "known_error": "In our tests on 61 crystals, our DFT code and VASP agreed within 0.05 eV on a centre and 1 point on a share nine times in ten, but another choice of orbitals often changes a share by 10 to 60% of itself, and typically moves a centre by 0.1 eV, or by 0.3 for an early metal's d and 0.7 for a metal's p."}, "notes": ["Our DFT code projects the states on free atoms' orbitals, made orthogonal by Löwdin's method, and our own script averages over energy, so counts and shares are approximate.", "A shell's centre is the mean energy of the middle 80% of its filled states, over all its element's atoms, and its marks are the means around their 10% and 90% points. Its count includes its share of the bonds, so a formally empty shell has one too.", "In our tests against measurement (in arXiv:1505.05245 and arXiv:2007.11150), r²SCAN put the d states of Zn and Cd 1.6 to 3.2 eV too high.", "In reality the 5f states of Np are much changed by spin–orbit coupling and by correlation, which are left out, so their figures are only a rough guide.", "The shares of the highest filled and the lowest empty state are means over any states that are degenerate with them. Those within 0.3 eV can differ, since a flatter band nearby can outweigh that state.", "The rest of the states lies in shells that aren't named, such as most elements' outer s, or in no orbital, as between the atoms. Most metals' empty p shells aren't projected on, so their neighbours' counts and shares take in part of that weight.", "The empty d shell of Sr is projected on for the shares, and not for the counts.", "The d shells of Sr and Np are wide enough to take in part of the neighbours' states, so their weight in the filled states can be too high.", "The remaining notes are on the crystal's structure and ground state.", "A partly filled 5f shell has several states in r²SCAN, and a calculation can end in one that is up to 0.1 eV per atom above the lowest, with another gap and another ranking of the magnetic orders.", "The ground state's moments on neptunium are the spins alone, without the orbital moments that spin–orbit coupling brings. The real moments on neptunium, and their order, may be quite different, or they may vanish.", "r²SCAN puts the filled 5f levels of neptunium too high and the empty ones too low, so the real gap may be much wider than r²SCAN's.", "With spin–orbit coupling a gap in r²SCAN is usually too narrow, so it needn't be nearer the real one than the gap without.", "r²SCAN can choose the wrong magnetic order, or give one to a crystal that really has none."], "caution": "The crystal's structure or ground state is in some doubt; see the notes after the results.", "values": {"filled_shells": {"Zn 3d": {"electrons_per_atom": 10.0, "centre_eV": -6.19, "lower_mark_eV": -6.4, "upper_mark_eV": -5.7}, "Np 6d": {"electrons_per_atom": 2.4, "centre_eV": null, "lower_mark_eV": null, "upper_mark_eV": -1.6}, "Np 5f": {"electrons_per_atom": 3.9, "centre_eV": -0.68, "lower_mark_eV": -2.0, "upper_mark_eV": -0.1}, "S 3p": {"electrons_per_atom": 5.0, "centre_eV": -1.94, "lower_mark_eV": -3.6, "upper_mark_eV": -0.8}}, "shares_within_0.3_eV_of_the_valence_band_top_percent": {"Np 5f": 69, "S 3p": 27, "Sr 4d": 2, "Np 6d": 1, "the rest": 1}, "shares_within_0.3_eV_of_the_conduction_band_bottom_percent": {"Np 5f": 82, "S 3p": 10, "Np 6d": 3, "Sr 4d": 2, "the rest": 3}, "shares_of_the_highest_filled_state_percent": {"Np 5f": 62, "S 3p": 34, "Sr 4d": 2, "the rest": 2}, "shares_of_the_lowest_empty_state_percent": {"Np 5f": 88, "S 3p": 4, "Np 6d": 3, "Sr 4d": 2, "the rest": 3}}, "structure": {"cell": {"a": 4.026, "b": 17.343, "c": 12.432}, "sites": [["Sr", "4a", 0, 0.107, 0], ["Sr", "4a", 0, 0.1222, 0.3605], ["Zn", "4a", 0, 0.4462, 0.2468], ["Np", "4a", 0, 0.2047, 0.6624], ["S", "4a", 0, 0.0496, 0.6469], ["S", "4a", 0, 0.2899, 0.0157], ["S", "4a", 0, 0.309, 0.3103], ["S", "4a", 0, 0.3561, 0.6763], ["S", "4a", 0, 0.4976, 0.9099]], "relaxed_in": "r²SCAN", "starting_structure": "a calculated one from the Alexandria database"}, "ground_state": {"method": "r²SCAN", "program": "our DFT code", "energy_above_hull_meV_per_atom": 17, "magnetic_order": "antiferromagnetic", "kind_of_order_is_decided_in_this_method": false}, "notes_on_the_results": {"notes": ["Part of Np 6d lies far down, among the s bands, which pull its lower mark down to −12.1 eV, and can pull its centre too, which comes out at −4.34 eV, so neither is given as a value.", "Energies are from the valence-band top, and states are counted down to −12 eV, or −17 for Zn 3d, Np 6d and S 3p. A shell may have gaps between its marks, so its centre is a mean and needn't be a level. Weight in a distant band can pull a mark far out, and the centre too.", "The remaining notes are on the crystal's structure and ground state.", "The magnetic order is undecided, since the lowest states are too close to rank with confidence.", "The gap depends on the order: in r²SCAN and on the same k-points, another state, with a net moment of 3.0 μB per formula unit, has a gap that is 0.10 eV narrower.", "The ground state's band edges weren't searched for again with spin–orbit coupling, so its gap with that may be too wide."]}, "run_times": {"this_property": ["Our DFT code, r²SCAN single point with density of states, 2 runs (36 atoms, 54 k-points, 280-point k-mesh for the density of states, spin-polarised): 12 to 18 min each on 16 vCPUs (Intel Xeon).", "Of these, the runs added for the analysis of the shells (methods run: r²SCAN) used 4.7 vCPU-hours.", "Of these, the runs added for the analysis of the band edges (methods run: r²SCAN) used 3.3 vCPU-hours.", "A calculation may also rest on runs that weren't added for it."]}}